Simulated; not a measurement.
{"step": "SiH2* → SiH* + H*", "face": "W(110)", "about": "Part of a network of reactions for the thermal atomic layer deposition of W on itself. The slab was cut from the crystal at rev-vdW-DF2's lattice (a = 3.172 Å), and is 6.7 Å thick, with its lowest 50% of atoms held. In rev-vdW-DF2's tests of this slab with Cl, CO and an adatom, a finer k-mesh than the energies' moved an energy of adsorption by up to 0.04 eV (2.1%), a wider cell (where the site was the same) by 0.010 eV (0.5%), and more held layers by 0.02 eV (0.8%), where the percentages are of those energies' mean size.", "method": "Plane-wave PAW DFT in our DFT code. rev-vdW-DF2 made the structures and vibrations, from starts that learned potentials proposed, and r²SCAN+rVV10, optB88-vdW and RPBE are single points on those structures. optB88-vdW is close kin to rev-vdW-DF2, so their agreement shows little, and RPBE has no dispersion, so it binds large fragments too weakly. A star marks what is adsorbed. Each fragment is alone in its cell on a clean face, where a film that grows is crowded and rough. Energies are electronic, with no zero-point energy unless they say so. The slab is W64, with its lowest 32 atoms held, in a cell of 1.14 nm² by 22.5 Å, with a dipole correction. Its k-mesh is 3×3 for structures and 3×3 for energies, which are extrapolated from a Gaussian smearing of 0.2 eV. Each energy had a search for lower electronic states. rev-vdW-DF2's also tested for a magnet, and the other methods have spin only where it found one. Wavenumbers are with the slab held still, so by the reduced mass the stretch of a bond to one of its atoms is too low, by up to about half where that atom is much the lighter. Reactants and products are each at their lowest found, and apart, from runs that aren't among those timed here. Atoms count as bonded within 1.22 times the sum of their covalent radii plus 0.1 Å, and hollows of different stacking aren't told apart.", "search": "The learned potential PET-MAD began 18 scans and 40 guesses with the bonds half made, and refined the lowest, which it also tried at 24 other places. Another learned potential climbed from 32 copies of the lowest tops. DFT tried 2 of the lowest paths, and a lower one may exist. Moves between sites and conformers are taken to be faster than the step. One calculator jumped between all these structures, which is the likely cause of any warning on its trajectory's energy.", "known_errors": ["Against 15 barriers of small molecules on Ru, Rh, Ir and NiAl, derived from measurements (three are those of functionals that match molecular beams, one of them RPBE), the mean absolute error was 0.41 eV (46% of the mean size) in rev-vdW-DF2, 0.50 (55%) in r²SCAN+rVV10, 0.35 (39%) in optB88-vdW and 0.16 (18%) in RPBE. On average rev-vdW-DF2 put the 7 from the gas 0.56 eV (77%) too low, the 5 splittings on the surface 0.29 eV (31%) too low and the 3 recombinations 0.28 eV (22%) too high. In rev-vdW-DF2, 29 differences between them of over 0.2 eV (0.87 on average) were 58% off, and 86% had the right sign. So rev-vdW-DF2 missed our pass mark (0.2 eV and 25%, with differences under 50% off and 85% right in sign). RPBE met it. Trends between faces are barely tested. No measured case had a halogen, a precursor or a large ligand, or was on Mo or a silicide.", "A random 162 steps were searched again on PET-MAD alone, about three times as hard and from another seed. In rev-vdW-DF2 its top was over 0.1 eV lower (about 14% of a typical barrier) in 24, and that much higher in 11. Only 10 of the lower ones were converged saddles that lead to the products, and those were at most 0.5 eV lower.", "As a test of the program alone, VASP made r²SCAN+rVV10 single points on the same structures for 1099 steps of smaller fragments without spin. Its barriers differed from our DFT code's by a mean 0.004 eV (0.6% of their mean size), and by at most 0.03."], "outcome": "The top is a saddle that was converged on DFT's forces, with a negative curvature along its mode. DFT relaxations from its two sides gave the structures before and after it. Those could stop at 0.05 eV/Å, so either may be a shelf and no true minimum.", "top_above_the_reactants_eV": {"rev-vdW-DF2": 0.03, "r²SCAN+rVV10": 0.03, "optB88-vdW": 0.04, "RPBE": 0.03, "range": "0.01 eV, of values near zero (0.01 eV without RPBE)"}, "reaction_energy_eV": {"rev-vdW-DF2": -0.44, "r²SCAN+rVV10": -0.52, "optB88-vdW": -0.43, "RPBE": -0.44, "range": "0.09 eV, 20% of their mean size (0.09 eV without RPBE)", "signs": "agree"}, "rates": {"about": "By transition-state theory, at kT/h over the highest in free energy of the top and the two sides, with no tunnelling, diffusion or count of equivalent paths. Where two fragments meet, a constant is per site, and is to be multiplied by both coverages. The adsorbate's atoms vibrate harmonically on a rigid slab, with imaginary modes and those under 50 cm⁻¹ raised to that, which understates the entropy of what is loosely bound.", "°C": [200, 300, 400], "forward": {"rev-vdW-DF2_zero_point_change_to_the_top_eV": -0.05, "rev-vdW-DF2_prefactor_over_the_top_at_300_°C_per_s": "4.3e+12", "log10_rate_constant_per_s": {"rev-vdW-DF2": [12.8, 12.8, 12.8], "r²SCAN+rVV10": [12.8, 12.8, 12.8], "optB88-vdW": [12.7, 12.7, 12.7], "RPBE": [12.7, 12.7, 12.8], "range": [0.1, 0.1, 0.1], "range_without_RPBE": [0.1, 0.1, 0.1]}}, "backward": {"rev-vdW-DF2_zero_point_change_to_the_top_eV": -0.04, "rev-vdW-DF2_prefactor_over_the_top_at_300_°C_per_s": "1.4e+13", "log10_rate_constant_per_s": {"rev-vdW-DF2": [8.5, 9.3, 10.0], "r²SCAN+rVV10": [7.6, 8.7, 9.4], "optB88-vdW": [8.5, 9.4, 10.0], "RPBE": [8.5, 9.3, 10.0], "range": [0.9, 0.7, 0.6], "range_without_RPBE": [0.9, 0.7, 0.6]}}}, "in_rev-vdW-DF2": {"apart": {"SiH2*": "Si to 4 W; H to 1 W", "H*": "H to 3 W", "SiH*": "Si to 4 W"}, "along_the_path": {"before": {"eV_against_the_top_on_the_structures_mesh": -0.03, "parting_Si1–H3_Å": 1.74, "bonded": "Si to 4 W; H to 1 W"}, "top": {"eV_against_the_top_on_the_structures_mesh": 0.0, "parting_Si1–H3_Å": 1.99, "bonded": "Si to 4 W; H to 1 W"}, "after": {"eV_against_the_top_on_the_structures_mesh": -0.44, "parting_Si1–H3_Å": 3.38, "bonded": "Si to 4 W; H to 3 W"}}, "at_the_top": {"bonds_to_the_slab_Å": {"Si1–W(s)": [2.47, 2.47, 2.76, 2.96], "H3–W(s)": [1.81]}, "own_bonds_Å": {"Si1–H2": 1.5}, "bader_charge_e": -0.47, "bader_charges_e": {"Si1": 0.5, "H2": -0.61, "H3": -0.36}, "work_function_eV": {"clean": 5.02, "with_it": 4.91}, "d_band_centre_of_the_bonded_atoms_when_clean_eV": 0.0, "largest_move_of_a_slab_atom_Å": 0.09, "wavenumbers_cm-1": "493i 119 246 346 383 455 592 1657 2125", "structure_Å": "Si1 0.00 0.00 1.85; H2 -0.13 0.02 3.34; H3 -1.68 -1.05 1.71; W(s) -1.05 -1.30 0.03; W(s) -1.89 1.39 0.04; W(s) 1.73 -1.23 0.09; W(s) 0.86 1.41 0.01"}}, "run_times": ["a search for a fragment's poses with the learned potential PET-MAD (67 atoms): 93 s on 16 vCPUs (Intel Xeon).", "a search for a step's saddles with the learned potential PET-MAD (67 atoms): 342 s on 16 vCPUs (AMD EPYC).", "rev-vdW-DF2 search for a saddle and its ends in our DFT code, with the learned potential PET-MAD choosing the steps (67 atoms): 2,671 s on 16 vCPUs (Intel Xeon).", "rev-vdW-DF2 relaxation of a slab in our DFT code (64 atoms): 78 s on 16 vCPUs (Intel Xeon).", "rev-vdW-DF2 single point on a slab in our DFT code, with a search for lower electronic states, 3 runs (64 to 67 atoms): 35 to 844 s each on 16 vCPUs (AMD EPYC, Intel Xeon).", "r²SCAN+rVV10 single point on a slab in our DFT code, with a search for lower electronic states, 2 runs (64 to 67 atoms): 133 to 196 s each on 16 vCPUs (AMD EPYC, Intel Xeon).", "optB88-vdW single point on a slab in our DFT code, with a search for lower electronic states, 2 runs (64 to 67 atoms): 58 to 75 s each on 16 vCPUs (AMD EPYC, Intel Xeon).", "RPBE single point on a slab in our DFT code, with a search for lower electronic states, 2 runs (64 to 67 atoms): 36 to 50 s each on 16 vCPUs (AMD EPYC, Intel Xeon).", "searches for saddles and their ends with a learned potential, and not DFT (67 atoms): 17 s on one shared H100.", "rev-vdW-DF2 force constants of an adsorbate by finite differences in our DFT code (67 atoms): 357 s on 16 vCPUs (AMD EPYC)."]}